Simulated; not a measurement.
{"formula": "BaZnSn2", "space_group": "Cmcm", "property": "electric field gradients and quadrupole couplings", "method": {"name": "r²SCAN", "program": "dft", "known_error": "In our tests on 74 crystals, 83 quadrupole couplings of various elements lay typically 10% from the measured ones, and within 25% four times in five, though small ones can be far off."}, "notes": ["The gradients are for atoms at rest. Vzz is the tensor's principal value of largest size. A coupling is the size of eQVzz/h, for the isotope's tabulated quadrupole moment Q (Stone, IAEA, INDC(NDS)-0833, 2021). A site's number counts its element's sites in the structure's order.", "Spin–orbit coupling is left out, which can move the gradients at and beside Sn. In our tests it moved some heavy elements' by next to nothing, and Bi's in Bi₂Se₃ by over half."], "caution": "Some of these results are doubtful; see the notes after them.", "values": {"sites": {"Ba": {"Vzz_1e21_V_per_m2": -2.97, "asymmetry": 0.56, "isotope": "137Ba", "quadrupole_coupling_size_MHz": 17.0, "highest_NQR_line_MHz": 8.91}, "Zn": {"Vzz_1e21_V_per_m2": 1.25, "asymmetry": 0.08, "Vzz_axis": "along a", "isotope": "67Zn", "quadrupole_coupling_size_MHz": 3.68, "highest_NQR_line_MHz": 1.1}, "Sn1": {"Vzz_1e21_V_per_m2": -14.3, "asymmetry": 0.95}, "Sn2": {"Vzz_1e21_V_per_m2": -19.6, "asymmetry": 0.53}}}, "structure": {"cell": {"a": 5.058, "b": 19.381, "c": 4.759}, "sites": [["Ba", "4c", 0, 0.1061, 0.25], ["Zn", "4c", 0, 0.3213, 0.25], ["Sn", "4c", 0, 0.4587, 0.25], ["Sn", "4c", 0, 0.751, 0.25]], "relaxed_in": "r²SCAN", "starting_structure": "a calculated one from the Alexandria database"}, "ground_state": {"method": "r²SCAN", "program": "dft", "energy_above_hull_meV_per_atom": 15, "magnetic_order": "none"}, "notes_on_the_results": {"notes": ["At Ba, Sn1 and Sn2, a coarser mesh of k-points may change the gradient by up to a quarter, or by 0.04 × 10²¹ V/m² where it is small.", "Where the asymmetry is near 1, Vzz's sign and axis say little."]}, "run_times": {"this_property": ["r²SCAN single point with electric field gradients, 2 runs (8 atoms): 13 s (880 k-points) and 24 s (1,728 k-points) on 16 vCPUs (AMD EPYC)."]}}